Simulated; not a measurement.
{"step": "SiH2I2* → SiHI2* + H*", "face": "NbSi₂(10-12)", "about": "Part of a network of reactions for the thermal atomic layer deposition of NbSi2 on itself. The slab was cut from the crystal at rev-vdW-DF2's lattice (a = 4.810, c = 6.607 Å), and is 7.6 Å thick, with its lowest 52% of atoms held and Si outermost. In rev-vdW-DF2 it had the lowest surface energy, by only 1 to 3%, of 24 endings of 6 low-index faces that aren't polar, each in its smallest cell, at chemical potentials midway between those of the film's equilibria with its two neighbouring solids. In rev-vdW-DF2's tests of this slab with Cl, CO and an adatom, a finer k-mesh than the energies' moved an energy of adsorption by up to 0.006 eV (0.5%), a wider cell (where the site was the same) by 0.01 eV (1.0%), and more held layers by 0.03 eV (2.5%), where the percentages are of those energies' mean size.", "method": "Plane-wave PAW DFT in our DFT code. rev-vdW-DF2 made the structures and vibrations, from starts that learned potentials proposed, and r²SCAN+rVV10, optB88-vdW and RPBE are single points on those structures. optB88-vdW is close kin to rev-vdW-DF2, so their agreement shows little, and RPBE has no dispersion, so it binds large fragments too weakly. A star marks what is adsorbed. Each fragment is alone in its cell on a clean face, where a film that grows is crowded and rough. Energies are electronic, with no zero-point energy unless they say so. The slab is Nb27Si60, with its lowest 45 atoms held, in a cell of 1.53 nm² by 25 Å, with a dipole correction. Its k-mesh is 2×2 shifted for structures and 3×3 shifted for energies, which are extrapolated from a Gaussian smearing of 0.2 eV. Each energy had a search for lower electronic states. rev-vdW-DF2's also tested for a magnet, and the other methods have spin only where it found one. Wavenumbers are with the slab held still, so by the reduced mass the stretch of a bond to one of its atoms is too low, by up to about half where that atom is much the lighter. Reactants and products are each at their lowest found, and apart, from runs that aren't among those timed here. For a metal complex that any cycle doses, a whole silane, H2, O2, O3 and N2O, that is only among the forms in which it lands from the gas. Free molecules and solids were relaxed in rev-vdW-DF2 too, in cells and meshes of their own, and each method has one cutoff for them and the slab. Atoms count as bonded within 1.22 times the sum of their covalent radii plus 0.1 Å, and hollows of different stacking aren't told apart.", "search": "The learned potential PET-MAD began 18 scans and 40 guesses with the bonds half made, and refined the lowest, which it also tried at 24 other places. Another learned potential climbed from 32 copies of the lowest tops. A second search began from a low pose of SiH2I2* that DFT had relaxed, and DFT also tried pulling that apart. DFT tried 2 of the lowest paths, and a lower one may exist. Moves between sites and conformers are taken to be faster than the step. One calculator jumped between all these structures, which is the likely cause of any warning on its trajectory's energy.", "known_errors": ["Against 15 barriers of small molecules on Ru, Rh, Ir and NiAl, derived from measurements (three are those of functionals that match molecular beams, one of them RPBE), the mean absolute error was 0.41 eV (46% of the mean size) in rev-vdW-DF2, 0.50 (55%) in r²SCAN+rVV10, 0.35 (39%) in optB88-vdW and 0.16 (18%) in RPBE. On average rev-vdW-DF2 put the 7 from the gas 0.56 eV (77%) too low, the 5 splittings on the surface 0.29 eV (31%) too low and the 3 recombinations 0.28 eV (22%) too high. In rev-vdW-DF2, 29 differences between them of over 0.2 eV (0.87 on average) were 58% off, and 86% had the right sign. So rev-vdW-DF2 missed our pass mark (0.2 eV and 25%, with differences under 50% off and 85% right in sign). RPBE met it. Trends between faces are barely tested. No measured case had a halogen, a precursor or a large ligand, or was on Mo or a silicide.", "A random 162 steps were searched again on PET-MAD alone, about three times as hard and from another seed. In rev-vdW-DF2 its top was over 0.1 eV lower (about 14% of a typical barrier) in 24, and that much higher in 11. Only 10 of the lower ones were converged saddles that lead to the products, and those were at most 0.5 eV lower.", "As a test of the program alone, VASP made r²SCAN+rVV10 single points on the same structures for 1099 steps of smaller fragments without spin. Its barriers differed from our DFT code's by a mean 0.004 eV (0.6% of their mean size), and by at most 0.03."], "outcome": "On the lowest proposed path DFT found no saddle, and its start relaxed straight to the products. The top is no stationary point: DFT relaxed it with its reacting coordinates held where PET-MAD's path was highest, and with springs on any other bond within the adsorbate that was about to part. Its distances from the slab were held too, as a first relaxation slid away from that point or was otherwise unsound.", "top_above_the_reactants_eV": {"rev-vdW-DF2": 0.44, "r²SCAN+rVV10": 0.48, "optB88-vdW": 0.52, "RPBE": 0.31, "range": "0.21 eV, 48% of their mean size (0.08 eV without RPBE)"}, "top_above_the_free_molecule_eV": {"rev-vdW-DF2": -1.12, "r²SCAN+rVV10": -1.13, "optB88-vdW": -0.98, "RPBE": -0.05, "range": "1.08 eV, 132% of their mean size (0.15 eV without RPBE)", "signs": "agree"}, "reaction_energy_eV": {"rev-vdW-DF2": -0.19, "r²SCAN+rVV10": -0.16, "optB88-vdW": -0.18, "RPBE": -0.23, "range": "0.07 eV, 37% of their mean size (0.03 eV without RPBE)", "signs": "agree"}, "rates": {"about": "By transition-state theory, at kT/h over the highest in free energy of the top and the two sides, with no tunnelling, diffusion or count of equivalent paths. Where two fragments meet, a constant is per site, and is to be multiplied by both coverages. The adsorbate's atoms vibrate harmonically on a rigid slab, with imaginary modes and those under 50 cm⁻¹ raised to that, which understates the entropy of what is loosely bound.", "°C": [200, 300, 400], "forward": {"rev-vdW-DF2_zero_point_change_to_the_top_eV": -0.09, "rev-vdW-DF2_prefactor_over_the_top_at_300_°C_per_s": "3.6e+12", "log10_rate_constant_per_s": {"rev-vdW-DF2": [8.7, 9.4, 9.9], "r²SCAN+rVV10": [8.4, 9.1, 9.7], "optB88-vdW": [7.9, 8.7, 9.3], "RPBE": [10.1, 10.6, 10.9], "range": [2.2, 1.9, 1.6], "range_without_RPBE": [0.8, 0.7, 0.6]}}, "backward": {"rev-vdW-DF2_zero_point_change_to_the_top_eV": -0.06, "rev-vdW-DF2_prefactor_over_the_top_at_300_°C_per_s": "5.6e+12", "log10_rate_constant_per_s": {"rev-vdW-DF2": [6.6, 7.7, 8.5], "r²SCAN+rVV10": [6.6, 7.7, 8.5], "optB88-vdW": [5.9, 7.2, 8.0], "RPBE": [7.5, 8.5, 9.2], "range": [1.6, 1.3, 1.2], "range_without_RPBE": [0.7, 0.5, 0.5]}}, "from_the_gas": {"about": "Of an ideal gas that is trapped at every collision, and then either leaves or takes this step, on 15 sites a nm².", "collisions_per_site_and_s_at_10_Pa": [4800.0, 4400.0, 4000.0], "log10_chance_per_collision": {"rev-vdW-DF2": [0.0, 0.0, 0.0], "r²SCAN+rVV10": [0.0, 0.0, 0.0], "optB88-vdW": [0.0, 0.0, 0.0], "RPBE": [-3.5, -3.5, -3.5], "range": [3.5, 3.5, 3.5], "range_without_RPBE": [0.0, 0.0, 0.0]}}}, "in_rev-vdW-DF2": {"apart": {"SiH2I2*": "I to 2 Nb and 1 Si; Si to 1 Si; I to 1 Nb", "H*": "H to 1 Nb and 1 Si", "SiHI2*": "Si to 1 Nb; I to 1 Nb and 1 Si"}, "along_the_path": {"top": {"eV_against_the_top_on_the_structures_mesh": 0.0, "parting_Si2–H4_Å": 1.63, "bonded": "I to 1 Si; Si to 2 Nb and 1 Si; H to 1 Nb (×2)"}, "after": {"eV_against_the_top_on_the_structures_mesh": -1.06, "parting_Si2–H4_Å": 2.66, "bonded": "Si to 2 Nb and 1 Si; H to 1 Nb; H to 1 Nb and 1 Si; I to 1 Nb and 1 Si"}}, "at_the_top": {"bonds_to_the_slab_Å": {"I1–Si(s)": [3.06], "Si2–Nb(s)": [2.54, 2.77], "Si2–Si(s)": [2.69], "H3–Nb(s)": [1.84], "H4–Nb(s)": [1.96]}, "own_bonds_Å": {"I1–Si2": 2.56, "Si2–H4": 1.63, "Si2–I5": 2.57}, "bader_charge_e": -0.71, "bader_charges_e": {"I1": -0.39, "Si2": 1.01, "H3": -0.32, "H4": -0.61, "I5": -0.41}, "work_function_eV": {"clean": 4.98, "with_it": 4.97}, "d_band_centre_of_the_bonded_atoms_when_clean_eV": 0.62, "largest_move_of_a_slab_atom_Å": 0.53, "wavenumbers_cm-1": "411i 17 25 36 65 78 108 201 292 348 378 557 1267 1405 1567", "structure_Å": "I1 0.00 0.00 2.99; Si2 -1.58 -1.00 1.23; H3 0.00 -2.57 1.05; H4 -2.19 0.47 0.88; I5 -3.48 -1.70 2.80; Si(s) 0.55 0.08 -0.02; Nb(s) -1.91 0.53 -1.06; Nb(s) -0.57 -2.33 -0.69"}}, "notes": ["Past the top further bonds part, to give SiHI* + H* + I*, so the path doesn't end at the equation's products, and any backward rate follows only from detailed balance."], "doubts": ["Some of these results are doubtful; see the notes after them."], "notes_on_the_results": {"doubts": ["On PET-MAD the molecule broke as it landed in 29 of 112 tries, so it probably also has a faster way to split than this one."]}, "run_times": ["a search for a fragment's poses with the learned potential PET-MAD (92 atoms): 843 s on 16 vCPUs (AMD EPYC).", "a search for a step's saddles with the learned potential PET-MAD, 2 runs (92 atoms): 1,039 to 3,674 s each on 16 vCPUs (AMD EPYC).", "rev-vdW-DF2 search for a saddle and its ends in our DFT code, with the learned potential PET-MAD choosing the steps, 5 runs (92 atoms): 238 to 1,587 s each on 16 vCPUs (AMD EPYC, Intel Xeon).", "rev-vdW-DF2 relaxation of a slab in our DFT code (87 atoms): 33 s on 16 vCPUs (AMD EPYC).", "rev-vdW-DF2 single point on a slab in our DFT code, with a search for lower electronic states, 3 runs (87 to 92 atoms): 16 to 428 s each on 16 vCPUs (AMD EPYC, Intel Xeon).", "r²SCAN+rVV10 single point on a slab in our DFT code, with a search for lower electronic states, 2 runs (87 to 92 atoms): 89 to 335 s each on 16 vCPUs (AMD EPYC, Intel Xeon).", "optB88-vdW single point on a slab in our DFT code, with a search for lower electronic states, 2 runs (87 to 92 atoms): 48 to 69 s each on 16 vCPUs (AMD EPYC, Intel Xeon).", "RPBE single point on a slab in our DFT code, with a search for lower electronic states, 2 runs (87 to 92 atoms): 24 to 37 s each on 16 vCPUs (AMD EPYC).", "searches for saddles and their ends with a learned potential, and not DFT (92 atoms): 21 s on one shared H100.", "rev-vdW-DF2 relaxation of a held top in our DFT code, with the learned potential PET-MAD choosing the steps, 2 runs (92 atoms): 70 to 104 s each on 16 vCPUs (AMD EPYC).", "rev-vdW-DF2 force constants of an adsorbate by finite differences in our DFT code (92 atoms): 835 s on 16 vCPUs (Intel Xeon)."]}